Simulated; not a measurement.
{"formula": "Tl2YScTe4", "space_group": "P2/m", "property": "relaxed structure and formation energy", "method": {"name": "r²SCAN+rVV10", "program": "our DFT code"}, "notes": ["A learned potential took the relaxation's first steps, and DFT finished it. No distortion of lower symmetry was looked for, except any that an order of spins or orbitals brings, so the crystal may be unstable against one.", "The values with spin–orbit coupling rest on a further run, with no atom moved. All the others leave it out. In our tests on six compounds, our DFT code and VASP differed by 0.01 eV per atom on average in the coupling's effect on the formation energy.", "The hull is built from a list of measured and predicted phases of these elements, in the same method. Most of those were relaxed by a learned potential and then loosely by DFT, which in a few left the potential's cell as it was.", "In our tests the cohesive energies of 22 transition metals missed by 0.4 eV per atom on average, and a compound carries its elements' errors in proportion.", "Without spin–orbit coupling, which lowers free atoms of Tl, Pb, Bi and Po, the cohesive energy is too high.", "A label such as Tl1 counts that element's sites, in the structure's order.", "Our list of phases has no other structure of this formula, so none was compared.", "Its two gaps alone don't show whether spin–orbit coupling has inverted the bands.", "With spin–orbit coupling a gap in r²SCAN+rVV10 is usually too narrow, unless the bands are inverted, so it needn't be nearer the real one than the gap without."], "caution": "Some of these results are doubtful; see the notes after them.", "values": {"formation_energy_eV_per_atom": -1.154, "energy_above_hull_meV_per_atom": 8, "cohesive_energy_eV_per_atom": 4.06, "band_gap_eV": 0.35, "gap_is_direct": false, "least_direct_gap_eV": 0.41, "density_g_per_cm3": 6.7, "volume_Å3_per_atom": 32.63, "magnetic_order": "none", "formation_energy_with_spin_orbit_eV_per_atom": -1.114, "band_gap_with_spin_orbit_eV": 0.22, "least_direct_gap_with_spin_orbit_eV": 0.29, "dimensions_of_bonding": 3, "is_polar": false, "nearest_neighbours_Å": {"Sc–Te": 2.97, "Y–Te": 3.06, "Tl–Te": 3.38}, "neighbours": {"Tl1": "6 Te at 3.46 Å [TlTe₆ octahedron, angles 77 to 103°]", "Tl2": "6 Te at 3.38 Å [TlTe₆ octahedron, angles 77 to 103°]", "Y": "6 Te (4 at 3.06 and 2 at 3.07 Å) [YTe₆ octahedron, angles 87 to 93°]", "Sc": "6 Te at 2.97 Å [ScTe₆ octahedron, angles 87 to 93°]", "Te1": "1 Sc at 2.97 Å, 2 Y at 3.06 Å and 3 Tl (2 at 3.38 and 1 at 3.46 Å)", "Te2": "2 Sc at 2.97 Å, 1 Y at 3.07 Å and 3 Tl (1 at 3.38 and 2 at 3.46 Å)"}, "lowest_mixture_of_other_formulas": [{"formula": "TlScTe2", "space_group": "R-3m", "share_of_atoms": 0.5, "formation_energy_eV_per_atom": -1.079, "structure_is_from": "the Materials Project"}, {"formula": "TlYTe2", "space_group": "R-3m", "share_of_atoms": 0.5, "formation_energy_eV_per_atom": -1.244, "structure_is_from": "the Materials Project"}], "energy_above_that_mixture_meV_per_atom": 8}, "structure": {"cell": {"a": 7.493, "b": 4.321, "c": 8.44, "beta": 107.15}, "sites": [["Tl", "1a", 0, 0, 0], ["Tl", "1e", 0.5, 0.5, 0], ["Y", "1f", 0, 0.5, 0.5], ["Sc", "1g", 0.5, 0, 0.5], ["Te", "2m", 0.248, 0, 0.7129], ["Te", "2n", 0.2744, 0.5, 0.2927]], "relaxed_in": "r²SCAN+rVV10", "before_relaxation": {"source": "a calculated one from the Alexandria database", "space_group": "P2/m", "cell": {"a": 7.557, "b": 4.361, "c": 8.531, "beta": 107.12}, "sites": [["Tl", "1a", 0, 0, 0], ["Tl", "1e", 0.5, 0.5, 0], ["Y", "1f", 0, 0.5, 0.5], ["Sc", "1g", 0.5, 0, 0.5], ["Te", "2m", 0.2477, 0, 0.7111], ["Te", "2n", 0.2755, 0.5, 0.2948]]}}, "notes_on_the_results": {"notes": ["With a gap as narrow as this crystal's, r²SCAN+rVV10 can put the wrong valley lowest, as it does in Ge.", "Through its 6 Te, Tl1 shares edges with 6 Tl, 4 Y and 2 Sc, and corners with 6 Sc. Through its 6 Te, Tl2 shares edges with 6 Tl, 2 Y and 4 Sc, and corners with 6 Y. Through its 6 Te, Y shares edges with 6 Tl, 2 Y and 4 Sc, and corners with 6 Tl. Through its 6 Te, Sc shares edges with 6 Tl, 4 Y and 2 Sc, and corners with 6 Tl.", "The formation energy is relative to hcp Tl, hcp Y (ferromagnetic in r²SCAN+rVV10, unlike the real metal; the moments lower that metal by about 40 meV per Y atom), hcp Sc (ferromagnetic in r²SCAN+rVV10, unlike the real metal; the moments lower that metal by about 40 meV per Sc atom) and trigonal Te.", "No moments survive from a start with parallel spins.", "The band gap is indirect, from the zone-boundary point k = (0, 0, 0.5) to the zone-boundary point k = (0.5, 0.5, 0). The least direct gap lies at the zone-boundary point k = (0, 0, 0.5). Here k is in the reciprocal axes of the conventional cell.", "In r²SCAN+rVV10, a gap as narrow as this crystal's is often half the real one, or less."], "on_the_method": {"known_error": "On compounds with a large volume per atom in our tests, it missed measured formation enthalpies by 0.06 eV per atom and volumes by 1.7% on average. Its competing phases and elements may have used any of our builds. Put on one zero, their energies agreed within 0.13 meV per atom in nine of ten, but about one magnetic run in fifty ended in another state."}}, "run_times": {"relaxation_and_ground_state": ["Our DFT code, r²SCAN+rVV10 single point, 2 runs (8 atoms): 17 s (50 k-points) and 30 s (36 k-points, spin-polarised) on 4 vCPUs (Intel Xeon).", "Our DFT code, r²SCAN+rVV10 single point (8 atoms, 192 k-points): 5 s on 16 vCPUs (AMD EPYC).", "Our DFT code, r²SCAN+rVV10 relaxation, 2 runs (8 atoms): 7 s (144 k-points, 3 steps) and 8 s (72 k-points, 6 steps) on 16 vCPUs (AMD EPYC).", "Our DFT code, r²SCAN+rVV10 single point with band energies, 2 runs (8 atoms, 96 k-points): 5 s (bands at 47 k-points) and 7 s (bands at 169 k-points) on 16 vCPUs (AMD EPYC).", "Our DFT code, r²SCAN+rVV10 single point with band energies (8 atoms, 96 k-points, bands at 30 k-points): 26 s on 4 vCPUs (Intel Xeon).", "Our DFT code, r²SCAN+rVV10+SOC single point with band energies, 2 runs (8 atoms, 50 k-points): 9 s (bands at 13 k-points) and 9 s (with a search for the band edges over many further k-points) on 16 vCPUs (AMD EPYC).", "Together these used 18 vCPU-minutes."]}}